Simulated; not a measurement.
{"fragment": "N2", "formula": "N2", "face": "Rh(211)", "about": "Part of a network of reactions for the thermal atomic layer deposition of Rh on itself. The slab was cut from the crystal at rev-vdW-DF2's lattice (a = 3.811 Å), and is 8.4 Å thick, with its lowest 50% of atoms held. It has (111) terraces three atoms wide, between (100) steps. In rev-vdW-DF2's tests of this slab with Cl, CO and an adatom, a finer k-mesh than the energies' moved an energy of adsorption by up to 0.02 eV (1.3%), a wider cell (where the site was the same) by 0.006 eV (0.4%), and more held layers by 0.03 eV (1.7%), where the percentages are of those energies' mean size. The clean slab has no moment in rev-vdW-DF2, but r²SCAN+rVV10 has a magnetic state that is 2 meV an atom lower, which isn't used.", "method": "Plane-wave PAW DFT. rev-vdW-DF2 made the structures and vibrations, from starts that learned potentials proposed, and r²SCAN+rVV10, optB88-vdW and RPBE are single points on those structures. optB88-vdW is close kin to rev-vdW-DF2, so their agreement shows little, and RPBE has no dispersion, so it binds large fragments too weakly. A star marks what is adsorbed. Each fragment is alone in its cell on a clean face, where a film that grows is crowded and rough. Energies are electronic, with no zero-point energy unless they say so. The slab is Rh72, with its lowest 36 atoms held, in a cell of 1.07 nm² by 25 Å, with a dipole correction. Its k-mesh is 2×2 shifted for structures and 3×3 for energies, which are extrapolated from a Gaussian smearing of 0.2 eV. Each energy had a search for lower electronic states. rev-vdW-DF2's also tested for a magnet, and the other methods have spin only where it found one. Free molecules and solids were relaxed in rev-vdW-DF2 too, in cells and meshes of their own, and each method has one cutoff for them and the slab. Atoms count as bonded within 1.22 times the sum of their covalent radii plus 0.1 Å, and hollows of different stacking aren't told apart. Wavenumbers are with the slab held still, so by the reduced mass the stretch of a bond to one of its atoms is too low, by up to about half where that atom is much the lighter.", "search": "The learned potential PET-MAD relaxed 40 starts, which were made by docking it at random sites. It then tried 16 changes to the lowest. Another learned potential relaxed 48 more starts. DFT relaxed 5 of the proposed structures.", "known_errors": ["Against 9 binding energies of H, O and small molecules on Ru, Rh and Ir, derived from measurements, the mean absolute error was 0.33 eV (29% of the mean size) in rev-vdW-DF2, 0.49 (43%) in r²SCAN+rVV10, 0.33 (29%) in optB88-vdW and 0.29 (25%) in RPBE. In rev-vdW-DF2, all of them were too strong. RPBE's error is mostly that of NH₃ and two alkanes, which it binds too weakly or not at all. In rev-vdW-DF2, 7 differences between them of over 0.2 eV (0.61 on average) were 25% off, and 100% had the right sign. So rev-vdW-DF2 missed our pass mark (0.2 eV and 25%, with differences under 50% off and 85% right in sign). Trends between faces are barely tested. No measured case had a halogen, a precursor or a large ligand, or was on Mo or a compound.", "A random 75 early fragments were searched again, about three times as hard and from another seed. In rev-vdW-DF2 that found a state over 0.1 eV lower (3% of a mean formation energy) in 6 of them, by at most 0.8 eV. The larger ones among them had had about 50 to 65 starts on PET-MAD, where later ones have 112."], "adsorption_energy_eV": {"reaction": "N2(g) → N2*", "rev-vdW-DF2": -0.83, "r²SCAN+rVV10": -0.94, "optB88-vdW": -0.82, "RPBE": -0.47, "range": "0.47 eV, 61% of their mean size (0.12 eV without RPBE)", "signs": "agree"}, "formation_energy_eV": {"reaction": "2 NH3(g) → N2* + 3 H2(g)", "rev-vdW-DF2": 0.86, "r²SCAN+rVV10": 1.05, "optB88-vdW": 0.73, "RPBE": 1.14, "range": "0.41 eV, 43% of their mean size (0.32 eV without RPBE)", "signs": "agree"}, "desorption": {"about": "Whole, by detailed balance with an ideal gas, assuming that every collision sticks with no barrier, on 15 sites a nm². It may react sooner. The adsorbate's atoms vibrate harmonically on a rigid slab, with imaginary modes and those under 50 cm⁻¹ raised to that, which understates the entropy of what is loosely bound.", "°C": [200, 300, 400], "rev-vdW-DF2_zero_point_change_on_adsorbing_eV": 0.05, "free_energy_of_adsorption_at_10_Pa_eV": {"rev-vdW-DF2": [0.24, 0.45, 0.66], "r²SCAN+rVV10": [0.13, 0.34, 0.55], "optB88-vdW": [0.25, 0.46, 0.68], "RPBE": [0.6, 0.81, 1.02]}, "log10_rate_constant_per_s": {"rev-vdW-DF2": [6.7, 8.1, 9.1], "r²SCAN+rVV10": [5.6, 7.2, 8.3], "optB88-vdW": [6.9, 8.2, 9.2], "RPBE": [10.6, 11.3, 11.8], "range": [5.0, 4.1, 3.5], "range_without_RPBE": [1.3, 1.0, 0.9]}}, "in_rev-vdW-DF2": {"bonded": "N to 1 Rh", "bonds_to_the_slab_Å": {"N2–Rh(s)": [1.94]}, "own_bonds_Å": {"N1–N2": 1.12}, "bader_charge_e": -0.2, "bader_charges_e": {"N1": 0.04, "N2": -0.24}, "work_function_eV": {"clean": 5.15, "with_it": 5.28}, "d_band_centre_of_the_bonded_atoms_when_clean_eV": -1.6, "largest_move_of_a_slab_atom_Å": 0.09, "wavenumbers_cm-1": "38 49 292 301 336 2144", "poses_and_their_eV_above_it_on_the_structures_mesh": [["N to 1 Rh", 0.0], ["N to 1 Rh (×2)", 0.19], ["N to 1 Rh", 0.27]], "structure_Å": "N1 0.00 0.00 3.13; N2 -0.05 -0.06 2.01; Rh(s) -0.12 -0.14 0.08"}, "run_times": ["a search for a fragment's poses with the learned potential PET-MAD (74 atoms): 114 s on 16 vCPUs (AMD EPYC).", "relaxations with a learned potential, and not DFT (74 atoms): 7 s on one shared H100.", "rev-vdW-DF2 relaxation of a slab, 6 runs (72 to 74 atoms): 34 to 163 s each on 16 vCPUs (AMD EPYC).", "rev-vdW-DF2 single point on a slab, with a search for lower electronic states, 3 runs (72 to 74 atoms): 25 to 363 s each on 16 vCPUs (AMD EPYC).", "r²SCAN+rVV10 single point on a slab, with a search for lower electronic states, 2 runs (72 to 74 atoms): 122 to 128 s each on 16 vCPUs (AMD EPYC).", "optB88-vdW single point on a slab, with a search for lower electronic states, 2 runs (72 to 74 atoms): 38 to 41 s each on 16 vCPUs (AMD EPYC).", "RPBE single point on a slab, with a search for lower electronic states, 2 runs (72 to 74 atoms): 29 to 36 s each on 16 vCPUs (AMD EPYC).", "rev-vdW-DF2 force constants of an adsorbate by finite differences in the DFT code (74 atoms): 152 s on 16 vCPUs (AMD EPYC)."]}